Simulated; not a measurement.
{"formula": "BaCdP", "space_group": "C2/m", "property": "relaxed structure and formation energy", "method": {"name": "r²SCAN+rVV10", "program": "dft"}, "notes": ["A learned potential took the relaxation's first steps, and DFT finished it. No distortion of lower symmetry was looked for, except any that an order of spins or orbitals brings, so the crystal may be unstable against one.", "The hull is built from a list of measured and predicted phases of these elements, in the same method. Most of those were relaxed by a learned potential and then loosely by DFT, which in a few left the potential's cell as it was.", "The formation energy is relative to bcc Ba, hcp Cd and black P (measured enthalpies usually start from red P or else from white P, which lies higher).", "Our list of phases has no other structure of this formula, so none was compared."], "caution": "Some of these results are doubtful; see the notes after them.", "structure": {"cell": {"a": 10.971, "b": 4.525, "c": 7.156, "beta": 100.21}, "sites": [["Ba", "4i", 0.1204, 0, 0.2984], ["Cd", "4i", 0.3822, 0, 0.0671], ["P", "4i", 0.1802, 0, 0.7627]], "relaxed_in": "r²SCAN+rVV10", "before_relaxation": {"source": "a calculated one from the Open Quantum Materials Database", "space_group": "C2/m", "cell": {"a": 11.036, "b": 4.551, "c": 7.258, "beta": 100.43}, "sites": [["Ba", "4i", 0.1203, 0, 0.299], ["Cd", "4i", 0.3807, 0, 0.0671], ["P", "4i", 0.1802, 0, 0.7598]]}}, "values": {"formation_energy_eV_per_atom": -0.88, "energy_above_hull_meV_per_atom": 39, "cohesive_energy_eV_per_atom": 3.25, "band_gap_eV": 0.61, "gap_is_direct": false, "least_direct_gap_eV": 0.85, "density_g_per_cm3": 5.33, "volume_Å3_per_atom": 29.13, "magnetic_order": "none", "dimensions_of_bonding": 3, "is_polar": false, "nearest_neighbours_Å": {"Cd–P": 2.71, "Ba–P": 3.23}, "neighbours": {"Ba": "4 P (2 at 3.23, 1 at 3.25 and 1 at 3.27 Å) and 2 Cd at 3.45 Å [BaP₄, with angles of 89, 97, 99 and 133°; 1 more P at 4.00 Å]", "Cd": "3 P (2 at 2.71 and 1 at 2.82 Å), 1 Cd at 2.91 Å and 2 Ba at 3.45 Å", "P": "3 Cd (2 at 2.71 and 1 at 2.82 Å) and 4 Ba (2 at 3.23, 1 at 3.25 and 1 at 3.27 Å)"}, "lowest_mixture_of_other_formulas": [{"formula": "Ba2CdP2", "space_group": "Cmc2_1", "share_of_atoms": 0.764, "formation_energy_eV_per_atom": -1.088, "structure_is_by_analogy": true}, {"formula": "BaCd11", "space_group": "I4_1/amd", "share_of_atoms": 0.167, "formation_energy_eV_per_atom": -0.208, "structure_is_from": "the Materials Project"}, {"formula": "BaCd2P2", "space_group": "P-3m1", "share_of_atoms": 0.069, "formation_energy_eV_per_atom": -0.755, "structure_is_from": "the Materials Project"}], "energy_above_that_mixture_meV_per_atom": 39}, "notes_on_the_results": {"notes": ["With a gap as narrow as this crystal's, r²SCAN+rVV10 can put the wrong valley lowest, as it does in Ge.", "Through its 4 P, Ba shares edges with 3 Ba and 1 Cd, and corners with 6 Ba (Ba–P–Ba 89 to 133°) and 10 Cd. Through its 3 P, Cd shares edges with 1 Ba and 2 Cd, and corners with 10 Ba and 2 Cd (Cd–P–Cd 113°).", "The relaxed crystal is itself among the listed phases, one from OQMD.", "No moments survive from a start with parallel spins.", "The band gap is indirect, from a point near k = (1, 0.11, −0.5) to the zone-boundary point k = (0, 0, 0.5). The least direct gap lies at the zone-boundary point k = (1, 0, −0.5). Here k is in the reciprocal axes of the conventional cell.", "At its size, the gap in r²SCAN+rVV10 is typically 20 to 40% too narrow, by our tests, and can be under half the real one."], "on_the_method": {"known_error": "On compounds with a large volume per atom in our tests, it missed measured formation enthalpies by 0.06 eV per atom and volumes by 1.7% on average. Its competing phases and elements may have used any of our builds. Put on one zero, their energies agreed within 0.13 meV per atom in nine of ten, but about one magnetic run in fifty ended in another state."}}, "run_times": {"relaxation_and_ground_state": ["The learned potential PET-MAD, first guess at the structure, which DFT may not use (6 atoms): 13 s on 4 vCPUs (AMD EPYC).", "r²SCAN+rVV10 single point, 3 runs (6 atoms): from 8 s (50 k-points, spin-polarised) to 15 s (240 k-points) on 4 vCPUs, summing to 32 s.", "r²SCAN+rVV10 relaxation (6 atoms, 108 k-points, 6 steps): 22 s on 4 vCPUs (Intel Xeon Platinum 8375C).", "r²SCAN+rVV10 single point with band energies, 2 runs (6 atoms, 162 k-points): 7 s (bands at 45 k-points) and 12 s (bands at 225 k-points) on 4 vCPUs.", "Together these used 5.7 vCPU-minutes."]}}